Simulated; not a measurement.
{"series": "Loss of OAc from MCl3(OAc) as a radical, in the gas", "what_changes": "the central atom, M", "about": "These values are gathered from the members' own records, and the series may have further members that aren't given here. A pair of members is compared in the methods that have both. The methods disagree on it if two put it in opposite orders, each by more than any stated margin, and it's otherwise too close to tell if one is within that margin. Signs are counted likewise. A percentage is null where the mean size is within the margin. Agreement between methods doesn't show that they're right.", "quantities": [{"quantity": "the reaction's enthalpy at 298 K, in kJ/mol", "methods_and_checks": [{"for": ["TiCl3(OAc)", "ZrCl3(OAc)", "HfCl3(OAc)"], "about": "Single points, in Gaussian bases, on PBE0-D3(BJ) structures, with shared vibrational and spin–orbit terms. CCSD(T) is in a triple-zeta basis, with MP2's correction to quadruple zeta. A member may never have been made. The check that follows covers only the members that are marked as within it. On 30 measured transition metals' bond enthalpies (nearly all to F, Cl or methyl, and none of them to Zr or Hf), ωB97M-V is off by a mean of 18 kJ/mol (4.8%), and passes the marks that were set beforehand."}, {"for": ["SiCl3(OAc)", "GeCl3(OAc)", "SnCl3(OAc)"], "about": "Single points, in Gaussian bases, on PBE0-D3(BJ) structures, with shared vibrational and spin–orbit terms. CCSD(T) is in a triple-zeta basis, with MP2's correction to quadruple zeta. A member may never have been made. The check that follows covers only the members that are marked as within it. On 36 measured main-group bond enthalpies (nearly all to H, halogens or alkyls, and none of them to Ga or In), ωB97M-V is off by a mean of 10 kJ/mol (3.1%), and passes the marks that were set beforehand."}], "members": [{"member": "TiCl3(OAc)", "note": "ωB97M-V's reaction energy is 30 kJ/mol below CCSD(T)'s 417 (both electronic), so the main value is unsure. The DFT code warned of OAc in CCSD(T) (other roots, reference not lowest), so that method's value is less sure.", "ωB97M-V": 376.6, "PBE0-D3(BJ)": 371.5, "r²SCAN-D4": 390.9, "ωB97M(2)": 400.6, "CCSD(T)": 406.7}, {"member": "ZrCl3(OAc)", "note": "The DFT code warned of OAc in CCSD(T) (other roots, reference not lowest), so that method's value is less sure.", "ωB97M-V": 519.7, "PBE0-D3(BJ)": 494.7, "r²SCAN-D4": 485.9, "ωB97M(2)": 518.3, "CCSD(T)": 521.6}, {"member": "HfCl3(OAc)", "note": "The DFT code warned of OAc in CCSD(T) (other roots, reference not lowest), so that method's value is less sure.", "ωB97M-V": 551.2, "PBE0-D3(BJ)": 522.1, "r²SCAN-D4": 510.6, "ωB97M(2)": 550.5, "CCSD(T)": 557.0}, {"member": "SiCl3(OAc)", "note": "The DFT code warned of OAc in CCSD(T) (other roots, reference not lowest), so that method's value is less sure.", "ωB97M-V": 495.1, "PBE0-D3(BJ)": 452.6, "r²SCAN-D4": 434.7, "ωB97M(2)": 490.6, "CCSD(T)": 491.9}, {"member": "GeCl3(OAc)", "note": "The DFT code warned of OAc in CCSD(T) (other roots, reference not lowest), so that method's value is less sure.", "ωB97M-V": 369.7, "PBE0-D3(BJ)": 341.6, "r²SCAN-D4": 323.0, "ωB97M(2)": 378.0, "CCSD(T)": 380.4}, {"member": "SnCl3(OAc)", "note": "The DFT code warned of OAc in CCSD(T) (other roots, reference not lowest), so that method's value is less sure.", "ωB97M-V": 359.8, "PBE0-D3(BJ)": 329.2, "r²SCAN-D4": 317.4, "ωB97M(2)": 364.9, "CCSD(T)": 362.5}], "agreement": {"margin": 4.0, "all methods": {"on_each_member's_sign": {"agree": 6, "disagree": 0}, "on_each_pair's_order": {"agree": 15, "disagree": 0}}, "PBE0-D3(BJ) against ωB97M-V": {"on_each_member's_sign": {"agree": 6, "disagree": 0}, "on_each_pair's_order": {"agree": 15, "disagree": 0}, "mean_difference": -26.7, "mean_absolute_difference_as_percent_of_the_mean_size": 6.0, "mean_absolute_difference_in_changes_between_members_as_percent_of_their_mean_size": 13.4}, "r²SCAN-D4 against ωB97M-V": {"on_each_member's_sign": {"agree": 6, "disagree": 0}, "on_each_pair's_order": {"agree": 15, "disagree": 0}, "mean_difference": -34.9, "mean_absolute_difference_as_percent_of_the_mean_size": 8.9, "mean_absolute_difference_in_changes_between_members_as_percent_of_their_mean_size": 27.1}, "ωB97M(2) against ωB97M-V": {"on_each_member's_sign": {"agree": 6, "disagree": 0}, "on_each_pair's_order": {"agree": 15, "disagree": 0}, "mean_difference": 5.13, "mean_absolute_difference_as_percent_of_the_mean_size": 1.6, "mean_absolute_difference_in_changes_between_members_as_percent_of_their_mean_size": 11.6}, "CCSD(T) against ωB97M-V": {"on_each_member's_sign": {"agree": 6, "disagree": 0}, "on_each_pair's_order": {"agree": 15, "disagree": 0}, "mean_difference": 8.0, "mean_absolute_difference_as_percent_of_the_mean_size": 2.0, "mean_absolute_difference_in_changes_between_members_as_percent_of_their_mean_size": 12.8}}}]}